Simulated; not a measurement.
{"formula": "SrCaGa4", "space_group": "Immm", "property": "orbital make-up of the electronic states", "method": {"name": "r²SCAN, with Löwdin's projections of the states", "program": "our DFT code", "known_error": "In our tests on 61 crystals, our DFT code and VASP agreed within 0.05 eV on a centre and 1 point on a share nine times in ten, but another choice of orbitals often changes a share by 10 to 60% of itself, and typically moves a centre by 0.1 eV, or by 0.3 for an early metal's d and 0.7 for a metal's p."}, "notes": ["Our DFT code projects the states on free atoms' orbitals, made orthogonal by Löwdin's method, and our own script averages over energy, so counts and shares are approximate.", "A shell's centre is the mean energy of the middle 80% of its filled states, over all its element's atoms, and its marks are the means around their 10% and 90% points. Its count includes its share of the bonds, so a formally empty shell has one too.", "Energies are from the Fermi level, and states are counted down to −17 eV. A shell may have gaps between its marks, so its centre is a mean and needn't be a level. Weight in a distant band can pull a mark far out, and the centre too.", "Densities of states are of both spins, and are converged to about 5%, except beside narrow peaks and in dips. Those at the Fermi level are averaged over about 0.1 eV, so beside a steep edge they take in its tail.", "The rest of the states lies in shells that aren't named, such as most elements' outer s, or in no orbital, as between the atoms. Most metals' empty p shells aren't projected on, so their neighbours' counts and shares take in part of that weight.", "The empty d shells of Sr and Ca are projected on for the shares, and not for the counts.", "The d shells of Sr and Ca are wide enough to take in part of the neighbours' states, so their weight at the Fermi level can be too high."], "structure": {"cell": {"a": 4.273, "b": 7.413, "c": 9.224}, "sites": [["Sr", "2a", 0, 0, 0], ["Ca", "2c", 0.5, 0.5, 0], ["Ga", "8l", 0, 0.3338, 0.2488]], "relaxed_in": "r²SCAN", "starting_structure": "a calculated one from the Alexandria database"}, "values": {"filled_shells": {"Ga 4s": {"electrons_per_atom": 1.1, "centre_eV": -6.57, "lower_mark_eV": -8.8, "upper_mark_eV": -2.8}, "Ga 4p": {"electrons_per_atom": 2.6, "centre_eV": -2.23, "lower_mark_eV": -6.6, "upper_mark_eV": -0.4}}, "states_at_the_fermi_level_per_eV_per_atom": 0.39, "mean_states_per_eV_per_atom_in_ranges_from_the_fermi_level": {"−1.5 to 0 eV": 0.58, "−0.3 to 0 eV": 0.49, "0 to 0.3 eV": 0.36, "0 to 1.5 eV": 0.31}, "shares_at_the_fermi_level_percent": {"Ga 4p": 64, "Sr 4d": 17, "Ca 3d": 15, "Ga 4s": 1, "the rest": 3}, "states_at_the_fermi_level_per_eV_per_atom_of_its_element": {"Sr 4d": 0.4, "Ca 3d": 0.35, "Ga 4s": 0.006, "Ga 4p": 0.38}}, "ground_state": {"method": "r²SCAN", "program": "our DFT code", "energy_above_hull_meV_per_atom": 21, "magnetic_order": "none"}, "notes_on_the_results": {"notes": ["Within 1.5 eV of the Fermi level the density of states, per eV and atom and averaged over about 0.1 eV, is highest (0.66) at −1.20 eV. It stays above half of that from −2.58 to +0.23 eV, which reaches beyond those 1.5 eV. Within 1.5 eV of the Fermi level it is lowest (0.25) at +0.60 eV."]}, "run_times": {"this_property": ["Our DFT code, r²SCAN single point with density of states, 2 runs (6 atoms, 10×10×10 k-mesh, 18×18×18 k-mesh for the density of states): 24 to 62 s each on 16 vCPUs.", "Of these, the runs added for the analysis of the shells (methods run: r²SCAN) used 6.4 vCPU-minutes.", "Of these, the runs added for the analysis of the Fermi level (methods run: r²SCAN) used 17 vCPU-minutes.", "A calculation may also rest on runs that weren't added for it."]}}